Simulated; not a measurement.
{"formula": "LiTl2AgSe2", "space_group": "Ibam", "property": "electric field gradients and quadrupole couplings", "method": {"name": "r²SCAN+rVV10", "program": "dft", "known_error": "In our tests on 74 crystals, 83 quadrupole couplings of various elements lay typically 10% from the measured ones, and within 25% four times in five, though small ones can be far off."}, "notes": ["The gradients are for atoms at rest. Vzz is the tensor's principal value of largest size. A coupling is the size of eQVzz/h, for the isotope's tabulated quadrupole moment Q (Stone, IAEA, INDC(NDS)-0833, 2021).", "Spin–orbit coupling is left out, which can move the gradients at and beside Tl. In our tests it moved some heavy elements' by next to nothing, and Bi's in Bi₂Se₃ by over half.", "We haven't compared a gradient at Tl with measurement, so the known error doesn't cover it.", "The remaining notes are on the crystal's structure and ground state.", "r²SCAN+rVV10 puts Cu's and Ag's filled d levels too high, so such a compound's gap is typically 0.6 to 1.1 eV too narrow, and can close.", "With spin–orbit coupling a gap in r²SCAN+rVV10 is usually too narrow, so it needn't be nearer the real one than the gap without."], "caution": "Some of these results are doubtful; see the notes after them.", "values": {"sites": {"Li": {"Vzz_1e21_V_per_m2": 0.023, "asymmetry": 0.37, "Vzz_axis": "along a", "isotope": "7Li", "quadrupole_coupling_size_MHz": 0.022, "highest_NQR_line_MHz": 0.011}, "Tl": {"Vzz_1e21_V_per_m2": 4.32, "asymmetry": 0.27}, "Ag": {"Vzz_1e21_V_per_m2": -0.81, "asymmetry": 0.79}, "Se": {"Vzz_1e21_V_per_m2": 11.4, "asymmetry": 0.83}}}, "structure": {"cell": {"a": 6.045, "b": 16.041, "c": 6.005}, "sites": [["Li", "4a", 0, 0, 0.25], ["Tl", "8j", 0.2314, 0.3252, 0], ["Ag", "4b", 0.5, 0, 0.25], ["Se", "8j", 0.2268, 0.0994, 0]], "relaxed_in": "r²SCAN+rVV10", "starting_structure": "a calculated one from the Alexandria database"}, "ground_state": {"method": "r²SCAN+rVV10", "program": "dft", "energy_above_hull_meV_per_atom": 15, "magnetic_order": "none"}, "notes_on_the_results": {"notes": ["Where the asymmetry is near 1, Vzz's sign and axis say little."]}, "run_times": {"this_property": ["r²SCAN+rVV10 single point with electric field gradients (12 atoms, 144 k-points): 35 s on 4 vCPUs (Intel Xeon)."]}}